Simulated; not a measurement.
{"material": "Mo₃Si on InP(001)", "family": "semiconductors under one contact", "design": {"semiconductor": "InP", "face": "(001)", "contact": "Mo3Si"}, "name": "Mo₃Si on InP(001)", "semiconductor": "InP", "semiconductor_face": "(001)", "contact": "Mo3Si", "contact_structure": "A15", "contact_space_group": "Pm-3n", "spin": "none, so any magnetic order is left out", "terminating_element": null, "segregated_element": null, "method": "Periodic cells of alternating semiconductor and contact, each with two interfaces and its own orientation of the contact, which takes the strain. The learned potential PET-MAD chose each cell's endings and arrangement. Our DFT code then relaxed all but the semiconductor's middle in r²SCAN (PAW, 480 eV). A barrier joins r²SCAN's Fermi level to the bulk's HSE06 band edges through the electrostatic potential in that middle, with spin–orbit coupling in the valence edge. It and the interface energy are means of the cell's two interfaces. The interface energy is against the bulk semiconductor and the strained contact, whose strain energy is the learned potential's, at the chemical potentials given, which are in the middle of any range that is left free, and against the pure element for any added atoms. That with no reservoir has each cell at the potentials that favour it least, of those that the two crystals allow. A relaxation has settled once its forces are under 0.12 eV/Å and the next step promises under 0.03 eV, or once they are under 0.35 eV/Å and two steps have gained under 0.03 eV.", "check_against_measurements": {"summary": "The calculated electron barriers were compared with 84 published values, for cleanly laid metals and a few silicides on 16 semiconductors, and their difference between two semiconductors under one contact was 0.42 eV off (root mean square), or 0.38 eV without two partly finished cases. Diamond, SiC, GaN and ZnO were then set aside, as their barriers had been 0.6 to 1.2 eV off in separate checks of changing the contact, and on the other eleven it was 0.30 eV off, against 0.58 eV for predicting none, with barriers that were 0.16 eV too low on average, and nearly 0.4 eV on ZnS, ZnTe and CdTe. The difference between two contacts on one III–V crystal was worse than predicting none, and so was that between two nitrides or other such compounds on Si or Ge. On Ge, counting a later comparison, six of the seven contacts that were calculated under 0.35 eV measure 0.49 to 0.60. The ordered alloys, InAs, GaSb, AlSb, AlP, BP, BAs, BeTe, CdSe, the polar faces of CdS, compound contacts on any of these but Si and Ge, hole barriers, interface energies and the effect of changing the face are unchecked.", "properties": {"electron barrier": {"bar": "missed, with an error in a change of 0.42 eV, against a bar of 0.40 and 1.50 for predicting no change, once two partly finished cases are counted", "least_change_taken_as_resolved": "0.45 eV"}}, "failed": {"a barrier's change between two contacts on one III–V crystal": "an error in a change of 0.22 eV, against a bar of 0.40 and 0.17 for predicting no change", "a barrier's change between two nitrides or other such compounds on Si or Ge": "an error in a change of 0.36 eV, against a bar of 0.40 and 0.26 for predicting no change"}}, "notes": ["with one cell, the barrier is that of the arrangement found, and another search could give a different one", "every interface is clean and at 0 K; the search lets the outer 3 to 4 Å of each crystal mix, which for a reactive metal can take up most or all of the contact, as that may be only 11 Å thick", "the search is short and can miss the lowest arrangement, and the barriers have no image lowering or band bending", "the k-mesh is shifted to leave out the zone's centre, so states at a band's very edge aren't sampled; a negative barrier means that the Fermi level lies in the band, and its size is rough", "VASP supplied the band edges' small steps from the k-mesh to the true extrema, and the spin–orbit shift"], "caution": "Some of these results are doubtful; see the notes after them.", "electron_barrier_eV": 0.28, "hole_barrier_eV": 1.06, "hse06_band_gap_eV": 1.34, "interface_energy_J_per_m2": 0.97, "interface_energy_with_no_reservoir_J_per_m2": 1.46, "values_are": "means over the cells", "cells_without_a_result": 0, "barrier_standard_error_eV": 0.14, "barrier_standard_error_is": "from the 0.14 eV by which such a contact's cells usually scatter", "chemical_potentials_against_the_elements_eV": {"In": -0.38, "P": -0.38, "Mo": -0.22, "Si": -0.66}, "cells": [{"contact_face": "(110)", "contact_strains_percent": [4.7, -1.3], "area_angstrom2": 104.6, "formula": "In48Mo71P55Si18", "electron_barrier_eV": 0.28, "hole_barrier_eV": 1.06, "interface_energy_J_per_m2": 0.97, "rough_electron_barriers_at_the_semiconductors_upper_and_lower_faces_from_the_field_in_its_middle_eV": [0.2, 0.35], "k_mesh": [4, 2, 1], "largest_force_eV_per_angstrom": 0.081, "relaxation_settled": true, "thickest_mixed_layer_angstrom": 0.4, "contact_atoms": 89, "contact_atoms_over_3.6_angstrom_from_the_semiconductors": 53, "structure_from_the_learned_potential": {"lattice_angstrom": [[8.349, 0.0, 0.0], [0.0, 12.523, 0.0], [-0.194, -2.355, 38.055]], "species": ["Si", "Si", "Si", "Si", "Si", "Si", "Mo", "Mo", "Mo", "Mo", "Mo", "Mo", "Mo", "Mo", "Mo", "Mo", "Mo", "Mo", "Mo", "Mo", "Mo", "Mo", "Mo", "Mo", "P", "P", "P", "P", "P", "P", "In", "In", "In", "In", "In", "In", "P", "P", "P", "P", "P", "P", "In", "In", "In", "In", "In", "In", "P", "P", "P", "P", "P", "P", "In", "In", "In", "In", "In", "In", "P", "P", "P", "P", "P", "P", "In", "In", "In", "In", "In", "In", "P", "P", "P", "P", "P", "P", "In", "In", "In", "In", "In", "In", "P", "P", "P", "P", "P", "P", "In", "In", "In", "In", "In", "In", "P", "P", "P", "P", "P", "P", "In", "In", "In", "In", "In", "In", "P", "P", "P", "P", "P", "P", "In", "In", "In", "In", "In", "In", "P", "P", "P", "P", "P", "P", "Mo", "Mo", "Mo", "Mo", "Mo", "P", "Mo", "Mo", "Mo", "Mo", "Mo", "Mo", "Mo", "Mo", "Mo", "Mo", "Mo", "Mo", "Si", "Si", "Si", "Si", "Si", "Si", "Mo", "Mo", "Mo", "Mo", "Mo", "Mo", "Mo", "Mo", "Mo", "Mo", "Mo", "Mo", "Mo", "Mo", "Mo", "Mo", "Mo", "Mo", "Si", "Si", "Si", "Si", "Si", "Si", "Mo", "Mo", "Mo", "Mo", "Mo", "Mo", "Mo", "Mo", "Mo", "Mo", "Mo", "Mo", "Mo", "Mo", "Mo", "Mo", "Mo", "Mo"], "cartesian_positions_angstrom": [[2.079, 2.087, -15.667], [6.245, 2.105, -15.667], [4.866, 10.421, -15.635], [3.455, 6.287, -15.646], [7.639, 6.254, -15.624], [0.681, 10.455, -15.613], [4.227, 0.587, -14.839], [4.092, 3.603, -14.843], [1.442, 4.771, -14.814], [1.284, 7.779, -14.804], [6.877, 11.939, -14.805], [7.032, 8.921, -14.806], [8.336, 2.094, -14.014], [4.157, 8.347, -13.984], [1.388, 0.017, -13.978], [6.934, 4.164, -13.983], [5.545, 6.245, -13.963], [2.774, 10.459, -13.958], [5.412, 10.84, -13.031], [2.619, 2.47, -13.036], [5.697, 1.722, -13.034], [2.903, 5.865, -13.034], [8.164, 6.575, -12.906], [0.149, 10.138, -12.902], [6.267, 8.372, -12.612], [2.047, 8.33, -12.608], [7.598, 0.044, -12.581], [0.727, 4.148, -12.587], [3.57, 0.057, -12.556], [4.753, 4.126, -12.556], [6.507, 10.435, -10.408], [1.841, 6.245, -10.404], [6.892, 6.291, -10.402], [1.445, 10.399, -10.403], [2.244, 2.115, -10.342], [6.096, 2.05, -10.339], [2.062, 12.483, -8.928], [6.293, 4.206, -8.925], [6.292, 8.329, -8.898], [2.051, 8.36, -8.901], [6.293, 12.494, -8.825], [2.06, 4.19, -8.82], [4.157, 12.478, -7.402], [4.195, 4.219, -7.4], [4.17, 8.349, -7.457], [0.021, 12.537, -7.355], [-0.019, 4.159, -7.35], [-0.002, 8.348, -7.361], [4.176, 2.086, -5.943], [4.18, 6.289, -5.913], [4.17, 10.408, -5.913], [0.001, 2.085, -5.881], [-0.003, 6.258, -5.891], [0.005, 10.439, -5.892], [6.262, 10.436, -4.428], [6.262, 2.087, -4.428], [6.262, 6.262, -4.428], [2.087, 10.436, -4.428], [2.087, 2.087, -4.428], [2.087, 6.262, -4.428], [6.262, 0.0, -2.952], [6.262, 4.174, -2.952], [6.262, 8.349, -2.952], [2.087, 0.0, -2.952], [2.087, 4.174, -2.952], [2.087, 8.349, -2.952], [0.0, 8.349, -1.476], [0.0, 12.524, -1.476], [0.0, 4.174, -1.476], [4.174, 8.349, -1.476], [4.174, 12.524, -1.476], [4.174, 4.174, -1.476], [0.0, 10.436, 0.0], [0.0, 2.087, 0.0], [0.0, 6.262, 0.0], [4.174, 10.436, 0.0], [4.174, 2.087, 0.0], [4.174, 6.262, 0.0], [2.087, 6.262, 1.476], [2.087, 10.436, 1.476], [2.087, 2.087, 1.476], [6.262, 6.262, 1.476], [6.262, 10.436, 1.476], [6.262, 2.087, 1.476], [2.087, 8.349, 2.952], [2.087, 0.0, 2.952], [2.087, 4.174, 2.952], [6.262, 8.349, 2.952], [6.262, 0.0, 2.952], [6.262, 4.174, 2.952], [4.174, 4.174, 4.428], [4.174, 8.349, 4.428], [4.174, 12.524, 4.428], [0.0, 4.174, 4.428], [0.0, 8.349, 4.428], [0.0, 0.0, 4.428], [4.153, 6.256, 5.884], [4.264, 10.451, 5.921], [4.135, 2.074, 5.933], [-0.022, 6.263, 5.859], [0.039, 10.46, 5.944], [-0.056, 2.064, 5.935], [6.204, 2.014, 7.442], [6.254, 6.273, 7.314], [6.319, 10.479, 7.47], [2.034, 2.06, 7.406], [2.045, 6.241, 7.312], [2.174, 10.524, 7.37], [2.206, 8.357, 8.704], [6.183, 4.195, 8.769], [1.892, 4.184, 8.849], [6.388, 8.319, 8.871], [2.138, 0.023, 8.977], [6.19, 12.505, 9.097], [4.068, 4.376, 10.185], [4.224, 8.098, 10.256], [0.196, 8.219, 10.302], [8.345, 12.386, 10.482], [8.194, 4.164, 10.456], [4.08, 0.129, 10.778], [4.666, 2.395, 12.213], [7.586, 9.972, 12.364], [0.526, 1.914, 12.378], [3.25, 10.044, 12.403], [1.94, 6.104, 12.46], [5.998, 6.021, 12.475], [1.398, 11.81, 12.904], [3.814, 4.544, 12.914], [6.947, 3.674, 12.911], [1.034, 8.377, 12.952], [4.123, 7.678, 12.951], [6.366, 12.446, 13.314], [2.616, 1.856, 13.802], [3.954, 12.225, 13.852], [5.402, 10.135, 13.876], [1.22, 3.958, 13.887], [8.154, 6.001, 13.938], [6.756, 8.049, 13.938], [8.03, 1.233, 14.523], [8.211, 10.758, 14.612], [5.399, 2.39, 14.598], [2.53, 9.603, 14.689], [5.3, 5.455, 14.751], [2.643, 6.599, 14.763], [1.856, 12.308, 15.478], [7.437, 3.88, 15.512], [3.288, 3.892, 15.524], [0.501, 8.107, 15.561], [4.661, 8.117, 15.572], [6.042, 12.255, 15.642], [6.754, 6.522, 16.424], [1.161, 2.334, 16.323], [3.948, 10.704, 16.386], [6.761, 9.655, 16.395], [1.184, 5.469, 16.403], [3.972, 1.302, 16.349], [5.353, 3.9, 17.239], [8.149, 12.264, 17.237], [2.577, 8.091, 17.288], [3.967, 5.996, 17.296], [6.748, 1.827, 17.231], [1.18, 10.179, 17.245], [8.146, 7.556, 18.128], [2.562, 3.365, 18.082], [5.341, 11.724, 18.119], [5.363, 8.627, 18.118], [8.134, 4.429, 18.106], [2.571, 0.269, 18.075], [1.882, 6.0, 18.984], [4.662, 1.831, 18.948], [7.452, 10.186, 18.966], [6.048, 5.99, 18.987], [0.485, 1.826, 18.941], [3.262, 10.172, 18.972], [3.956, 4.427, 19.828], [6.752, 0.274, 19.816], [1.18, 8.617, 19.844], [3.969, 7.556, 19.85], [6.746, 3.376, 19.826], [1.182, 11.734, 19.818], [2.568, 1.823, 20.652], [5.362, 10.174, 20.668], [8.138, 5.995, 20.672], [1.176, 3.91, 20.673], [3.963, 12.262, 20.656], [6.751, 8.084, 20.686], [5.364, 5.463, 21.57], [8.141, 1.299, 21.542], [2.579, 9.64, 21.565], [2.561, 6.524, 21.574], [5.35, 2.353, 21.554], [8.141, 10.701, 21.548]]}, "structure_relaxed_in_r2scan": {"lattice_angstrom": [[8.349, 0.0, 0.0], [0.0, 12.523, 0.0], [-0.179, -2.358, 38.079]], "species": ["Si", "Si", "Si", "Si", "Si", "Si", "Mo", "Mo", "Mo", "Mo", "Mo", "Mo", "Mo", "Mo", "Mo", "Mo", "Mo", "Mo", "Mo", "Mo", "Mo", "Mo", "Mo", "Mo", "P", "P", "P", "P", "P", "P", "In", "In", "In", "In", "In", "In", "P", "P", "P", "P", "P", "P", "In", "In", "In", "In", "In", "In", "P", "P", "P", "P", "P", "P", "In", "In", "In", "In", "In", "In", "P", "P", "P", "P", "P", "P", "In", "In", "In", "In", "In", "In", "P", "P", "P", "P", "P", "P", "In", "In", "In", "In", "In", "In", "P", "P", "P", "P", "P", "P", "In", "In", "In", "In", "In", "In", "P", "P", "P", "P", "P", "P", "In", "In", "In", "In", "In", "In", "P", "P", "P", "P", "P", "P", "In", "In", "In", "In", "In", "In", "P", "P", "P", "P", "P", "P", "Mo", "Mo", "Mo", "Mo", "Mo", "P", "Mo", "Mo", "Mo", "Mo", "Mo", "Mo", "Mo", "Mo", "Mo", "Mo", "Mo", "Mo", "Si", "Si", "Si", "Si", "Si", "Si", "Mo", "Mo", "Mo", "Mo", "Mo", "Mo", "Mo", "Mo", "Mo", "Mo", "Mo", "Mo", "Mo", "Mo", "Mo", "Mo", "Mo", "Mo", "Si", "Si", "Si", "Si", "Si", "Si", "Mo", "Mo", "Mo", "Mo", "Mo", "Mo", "Mo", "Mo", "Mo", "Mo", "Mo", "Mo", "Mo", "Mo", "Mo", "Mo", "Mo", "Mo"], "cartesian_positions_angstrom": [[2.101, 2.097, -15.711], [6.224, 2.093, -15.709], [4.887, 10.439, -15.686], [3.435, 6.27, -15.697], [7.655, 6.261, -15.686], [0.672, 10.44, -15.674], [4.228, 0.575, -14.84], [4.101, 3.615, -14.848], [1.434, 4.758, -14.838], [1.298, 7.788, -14.822], [6.895, 11.944, -14.832], [7.017, 8.912, -14.826], [8.337, 2.097, -14.056], [4.16, 8.35, -14.038], [1.394, 0.019, -14.025], [6.934, 4.172, -14.027], [5.539, 6.252, -14.026], [2.785, 10.459, -14.011], [5.411, 10.818, -13.037], [2.58, 2.447, -13.05], [5.746, 1.734, -13.049], [2.92, 5.885, -13.037], [8.138, 6.605, -12.972], [0.186, 10.109, -12.961], [6.292, 8.378, -12.62], [2.032, 8.325, -12.619], [7.598, 0.004, -12.601], [0.735, 4.188, -12.605], [3.575, 0.059, -12.574], [4.756, 4.131, -12.584], [6.261, 10.496, -10.396], [2.124, 6.2, -10.385], [7.022, 6.352, -10.36], [1.319, 10.348, -10.359], [2.215, 2.116, -10.336], [6.126, 2.058, -10.336], [2.044, 12.46, -8.949], [6.303, 4.237, -8.949], [6.29, 8.37, -8.887], [2.058, 8.33, -8.888], [6.281, 12.533, -8.788], [2.07, 4.162, -8.784], [4.133, 12.488, -7.403], [4.219, 4.206, -7.398], [4.174, 8.35, -7.438], [0.033, 12.542, -7.353], [-0.034, 4.157, -7.353], [-0.001, 8.348, -7.357], [4.175, 2.085, -5.935], [4.181, 6.281, -5.913], [4.168, 10.418, -5.912], [-0.0, 2.088, -5.878], [-0.006, 6.256, -5.89], [0.006, 10.441, -5.891], [6.262, 10.436, -4.428], [6.262, 2.087, -4.428], [6.262, 6.262, -4.428], [2.087, 10.436, -4.428], [2.087, 2.087, -4.428], [2.087, 6.262, -4.428], [6.262, 0.0, -2.952], [6.262, 4.174, -2.952], [6.262, 8.349, -2.952], [2.087, 0.0, -2.952], [2.087, 4.174, -2.952], [2.087, 8.349, -2.952], [0.0, 8.349, -1.476], [0.0, 12.524, -1.476], [0.0, 4.174, -1.476], [4.174, 8.349, -1.476], [4.174, 12.524, -1.476], [4.174, 4.174, -1.476], [0.0, 10.436, 0.0], [0.0, 2.087, 0.0], [0.0, 6.262, 0.0], [4.174, 10.436, 0.0], [4.174, 2.087, 0.0], [4.174, 6.262, 0.0], [2.087, 6.262, 1.476], [2.087, 10.436, 1.476], [2.087, 2.087, 1.476], [6.262, 6.262, 1.476], [6.262, 10.436, 1.476], [6.262, 2.087, 1.476], [2.087, 8.349, 2.952], [2.087, 0.0, 2.952], [2.087, 4.174, 2.952], [6.262, 8.349, 2.952], [6.262, 0.0, 2.952], [6.262, 4.174, 2.952], [4.174, 4.174, 4.428], [4.174, 8.349, 4.428], [4.174, 12.524, 4.428], [0.0, 4.174, 4.428], [0.0, 8.349, 4.428], [0.0, 0.0, 4.428], [4.143, 6.262, 5.889], [4.242, 10.451, 5.916], [4.132, 2.073, 5.917], [-0.026, 6.265, 5.869], [0.014, 10.463, 5.942], [-0.063, 2.064, 5.93], [6.193, 1.985, 7.438], [6.245, 6.289, 7.323], [6.29, 10.497, 7.474], [2.034, 2.055, 7.393], [2.039, 6.255, 7.334], [2.151, 10.548, 7.371], [2.145, 8.387, 8.724], [6.168, 4.179, 8.737], [1.917, 4.177, 8.848], [6.336, 8.337, 8.876], [2.111, 0.04, 8.99], [6.148, 12.504, 9.128], [4.09, 4.342, 10.201], [4.173, 8.137, 10.265], [0.128, 8.264, 10.311], [8.321, 12.374, 10.497], [8.181, 4.098, 10.377], [4.023, 0.155, 10.821], [4.645, 2.403, 12.18], [7.573, 10.015, 12.37], [0.593, 1.904, 12.357], [3.268, 10.057, 12.393], [1.971, 6.092, 12.488], [6.008, 6.043, 12.492], [1.409, 11.871, 12.929], [3.829, 4.534, 12.922], [7.095, 3.731, 12.902], [0.979, 8.353, 12.963], [4.145, 7.684, 12.962], [6.309, 12.585, 13.291], [2.637, 1.837, 13.81], [3.94, 12.183, 13.861], [5.435, 10.125, 13.898], [1.225, 3.941, 13.924], [8.173, 5.988, 13.966], [6.8, 8.045, 13.96], [8.075, 1.267, 14.514], [8.238, 10.749, 14.62], [5.408, 2.335, 14.538], [2.546, 9.583, 14.67], [5.33, 5.467, 14.754], [2.65, 6.589, 14.772], [1.878, 12.29, 15.517], [7.424, 3.847, 15.543], [3.326, 3.905, 15.526], [0.551, 8.117, 15.586], [4.67, 8.114, 15.582], [6.077, 12.241, 15.634], [6.773, 6.531, 16.439], [1.174, 2.311, 16.325], [3.953, 10.69, 16.403], [6.804, 9.668, 16.398], [1.211, 5.465, 16.437], [4.011, 1.306, 16.352], [5.365, 3.903, 17.248], [8.17, 12.264, 17.236], [2.605, 8.092, 17.302], [3.987, 5.994, 17.313], [6.764, 1.82, 17.26], [1.208, 10.176, 17.275], [8.171, 7.559, 18.132], [2.598, 3.365, 18.079], [5.368, 11.725, 18.115], [5.382, 8.627, 18.119], [8.153, 4.419, 18.112], [2.593, 0.272, 18.083], [1.904, 5.995, 18.99], [4.677, 1.819, 18.952], [7.471, 10.187, 18.968], [6.068, 5.987, 18.983], [0.508, 1.823, 18.94], [3.288, 10.181, 18.974], [3.973, 4.425, 19.827], [6.77, 0.279, 19.819], [1.208, 8.623, 19.84], [3.99, 7.554, 19.845], [6.757, 3.372, 19.825], [1.203, 11.729, 19.815], [2.583, 1.819, 20.632], [5.381, 10.179, 20.645], [8.158, 5.994, 20.647], [1.196, 3.902, 20.653], [3.982, 12.262, 20.647], [6.771, 8.091, 20.664], [5.398, 5.473, 21.549], [8.166, 1.308, 21.534], [2.615, 9.652, 21.548], [2.572, 6.516, 21.556], [5.349, 2.342, 21.534], [8.152, 10.693, 21.541]]}}], "notes_on_the_results": {"notes": ["in cell 1 the two interfaces together are rich in the semiconductor's anions, as the search could choose among a face's endings and add atoms; a real contact with fewer to draw on could have another barrier", "the search could add or remove atoms at the chemical potentials given, as if from a reservoir, and the interface energy includes what that gained; had the two crystals been their only source, with pure elements left over, the same cells would give 1.46 J/m², or less if those elements reacted in turn"]}, "run_times": ["structure search with the learned potential PET-MAD, 2 runs (186 to 192 atoms): 1,023 to 1,310 s each on 16 vCPUs (AMD EPYC).", "r²SCAN relaxation in our DFT code (192 atoms): 1,101 s on 16 vCPUs (Intel Xeon).", "r²SCAN single point in our DFT code (192 atoms): 242 s on 60 vCPUs (AMD EPYC)."]}